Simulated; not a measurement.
{"formula": "Nd2CoGe2", "space_group": "C2/m", "property": "Bader charges", "method": {"name": "r²SCAN, with Bader's analysis of the density", "program": "our DFT code", "known_error": "In our tests on ten compounds of lanthanides with 4f in the core, our DFT code's charge on the lanthanide was 0.03 to 0.08 e higher than VASP's, and no other element's differed by more."}, "notes": ["Sites are numbered by element in the order of the structure's list, and are given only where an element's atoms differ by 0.05 e or more.", "A Bader charge is not an oxidation state: in a salt it's usually smaller, and in an alloy it also counts how the atoms share the space.", "Our own script averages the atoms' charges, and gives any maximum of the density on a bond between two like atoms of a non-metal or metalloid to those atoms.", "Electrons between the atoms, as in an electride, count as an atom's unless the density has a maximum there.", "The remaining notes are on the crystal's structure and ground state.", "Nd is calculated as trivalent, with its 4f electrons held in the core, so their moment and levels are left out. Its PAW file is pslibrary's, regenerated with an added f projector that was set by agreement with VASP.", "r²SCAN puts the magnetic metals Cr, Fe and Co too low in energy beside many of their compounds, so one that has been made can seem unstable, most of all where that element is among its competing phases.", "r²SCAN can give a metal moments that are too large, or that the real one lacks, and can choose the wrong order."], "caution": "The crystal's structure or ground state is in some doubt; see the notes after the results.", "values": {"mean_charges_e": {"Nd": 1.33, "Co": -0.31, "Ge": -1.17}, "charges_of_unlike_sites_e": {"Nd1": 1.4, "Nd2": 1.26, "Ge1": -0.93, "Ge2": -1.41}, "mean_basin_volumes_Å3": {"Nd": 21.9, "Co": 16.0, "Ge": 24.9}}, "structure": {"cell": {"a": 11.125, "b": 4.289, "c": 10.535, "beta": 119.36}, "sites": [["Nd", "4i", -0.0045, 0, 0.1673], ["Nd", "4i", 0.1858, 0, 0.5997], ["Co", "4i", 0.2816, 0, 0.1256], ["Ge", "4i", 0.3355, 0, 0.9267], ["Ge", "4i", 0.4967, 0, 0.6304]], "relaxed_in": "r²SCAN", "starting_structure": "a calculated one from the Open Quantum Materials Database"}, "ground_state": {"method": "r²SCAN", "program": "our DFT code", "energy_above_hull_meV_per_atom": 52, "magnetic_order_without_4f_moments": "antiferromagnetic"}, "notes_on_the_results": {"notes": ["The remaining notes are on the crystal's structure and ground state.", "In its magnetic order, a distortion shifts atoms by up to 0.04 Å, which is averaged out in the structure that is given."]}, "run_times": {"this_property": ["Our DFT code, r²SCAN single point with Bader charges (40 atoms, 120 k-points, spin-polarised): 4.8 min on 16 vCPUs (AMD EPYC)."]}}